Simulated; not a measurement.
{"formula": "ZnGeAsP", "space_group": "Cc", "property": "dielectric response", "method": {"name": "r²SCAN perturbation theory, at 0 K", "program": "dft", "known_error": "In our tests against measurements, in r²SCAN, electronic permittivities of main-group and closed-shell compounds were typically 4% too high (65 crystals), and static ones under 20 were 4% off (85, mostly measured at room temperature)."}, "notes": ["In our tests on crystals that have gaps under 1.5 eV and no Pb or Bi, the electronic permittivity was up to 40% off.", "The indices and the reflectance, at normal incidence, hold well below the gap and above the vibrations, and the polarisability is by Clausius and Mossotti's relation. A single permittivity is a mean over directions, and the single index and the reflectance follow from the mean electronic permittivity. The principal indices are listed lowest first, and the birefringence is their spread.", "Tensors have x along a and y in the plane of a and b, and a Born tensor is that of the atom at its site's listed position, with a row for each direction of the field.", "The listed frequencies are harmonic, at Γ and transverse, with each degenerate set given once. Stability away from Γ wasn't calculated.", "The static permittivity is for a cell that keeps its shape, so it leaves out any part from a piezoelectric strain.", "The remaining notes are on the crystal's structure and ground state.", "The gap in r²SCAN is typically 20 to 30% too narrow, by our tests."], "caution": "Some of these results are doubtful; see the notes after them.", "values": {"static_permittivity": 13.4, "electronic_permittivity": 11.8, "ionic_permittivity": 1.63, "refractive_index": 3.44, "principal_refractive_indices": [3.409, 3.424, 3.478], "birefringence": 0.07, "reflectance_below_the_gap": 0.302, "electronic_polarisability_Å3_per_formula_unit": 15.8, "static_permittivity_tensor": [[13.3, 0, -0.1], [0, 13.4, 0], [-0.1, 0, 13.7]], "electronic_permittivity_tensor": [[11.7, 0, -0.2], [0, 11.7, 0], [-0.2, 0, 12.0]], "born_charges_e": [{"site": "Zn", "mean": 1.67, "tensor": [[1.74, -0.11, -0.03], [0.09, 1.74, -0.07], [-0.04, -0.09, 1.53]]}, {"site": "Ge", "mean": 1.98, "tensor": [[1.94, -0.28, -0.01], [0.27, 1.94, 0.07], [0.08, 0, 2.08]]}, {"site": "As", "mean": -1.61, "tensor": [[-1.67, 0.05, 0.03], [0.14, -1.65, -0.12], [0.09, -0.25, -1.52]]}, {"site": "P", "mean": -2.04, "tensor": [[-2.02, -0.14, 0.01], [-0.07, -2.03, 0.09], [-0.12, 0.03, -2.08]]}], "infrared_active_frequencies_cm-1": [86, 86, 113, 115, 126, 128, 192, 192, 221, 232, 234, 237, 243, 267, 272, 325, 335, 341, 358, 366, 375], "permittivity_that_each_adds": [0.0, 0.0, 0.0, 0.01, 0.0, 0.01, 0.06, 0.06, 0.06, 0.02, 0.0, 0.21, 0.0, 0.06, 0.13, 0.14, 0.21, 0.24, 0.03, 0.16, 0.19], "other_optical_frequencies_cm-1": [], "highest_polar_longitudinal_frequency_cm-1": 385}, "structure": {"cell": {"a": 7.87, "b": 7.863, "c": 6.72, "beta": 125.5}, "sites": [["Zn", "4a", 0, 0.1345, 0], ["Ge", "4a", 0.0136, 0.3798, 0.5001], ["As", "4a", 0.1341, 0.1245, 0.7501], ["P", "4a", 0.1317, 0.3781, 0.2505]], "relaxed_in": "r²SCAN", "starting_structure": "a calculated one from the Open Quantum Materials Database"}, "ground_state": {"method": "r²SCAN", "program": "dft", "energy_above_hull_meV_per_atom": 3, "magnetic_order": "none"}, "notes_on_the_results": {"notes": ["The k-mesh may be coarse for the vibrations. It wasn't refined further, since a small error in their forces would change the static permittivity by under 4%.", "The least direct gap is only 1.21 eV in r²SCAN, whose gaps are usually too narrow, so the electronic permittivity and the figures that follow from it may be too large. In our tests r²SCAN's ε∞ was 7% above measurement in GaAs, but 29% in Cu₂O, whose band edge has d states.", "Of the 1.63 that the ions add to the mean permittivity, 0.24 comes from the vibration at 341 cm⁻¹ (kinetic energy 76% P and 18% Ge), 0.21 from that at 335 cm⁻¹ (78% P and 18% Zn) and 0.21 from that at 237 cm⁻¹ (58% As and 33% Zn). The polar vibrations' mean frequency, weighted by what each adds and taken over inverse squares, is 285 cm⁻¹. That leaves out those under 192 cm⁻¹, which together add only 0.02.", "The lowest optical vibration's kinetic energy is 48% Zn, 29% As and 17% Ge, and the highest one's 77% P and 22% Ge."]}, "run_times": {"this_property": ["r²SCAN DFPT Γ-point phonons, permittivity and Born charges with their ground state (8 atoms, 128 k-points, 432-point k-mesh for the density and further k-points of its own for the field's response): 1.7 min on 16 vCPUs (AMD EPYC)."]}}